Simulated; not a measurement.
{"formula": "InAl7N8", "space_group": "Cm", "property": "a dopant's or impurity's charge states, levels and formation energy", "of": {"defect": "Ca on In's site"}, "series": ["Guests on In's site in InAl7N8 (Cm)", "Ca on In's site in different crystals"], "results": {"r²SCAN": {"method": {"name": "r²SCAN supercell at one k-point, searched from several starting structures in PBEsol, corrected for its size, and set against HSE06's band edges, with the energies of the states that are stable or nearly so from a larger supercell of 128 atoms", "program": "VASP 6.6.1 for the supercells and the alignment of the band edges, and our DFT code for the host's permittivities, gap in HSE06 and competing phases, with our own scripts for the search, the relaxations and the size correction", "known_error": "As it's run here, 23 levels of single acceptors were 0.20 eV from measured ones on average, or 48% of their mean depth, and mostly too deep. It gave no value for 1 more, which may be the harder ones. The tests of the method as it's run here weren't blind: the calculation, and our rules for which values count, were refined after results on those cases had been seen, though nothing was fitted to them. With earlier builds and no larger supercell, a blind test missed our pass mark on 15 acceptors, whose depths were 0.20 eV from measured ones on average (75% of the mean depth), and mostly too large. Localised holes have come out as much as 0.8 eV too deep, which for Zn in Ga₂O₃ was 108% of the measured depth. Formation energies were checked only for 8 interstitial 3d metals in Si, and were 0.43 eV (16%) from measured ones on average, and mostly too low.", "formation_energies": "They are VASP's, all lowered by 0.05 eV, which is our DFT code's difference from it on single points at a charge of −1, each with its own elements. That is because VASP's PAW files here are lighter."}, "values": {"host_band_gap_in_HSE06_eV": 4.53, "stable_charges": [0, -1], "further_charges_may_be_stable": true, "transition_levels": [{"charges": "0/-1", "rests_on": "the carrier's orbital in the distorted cell without it, which avoids self-interaction", "above_valence_band_eV": 1.52, "below_conduction_band_eV": 3.01, "kind": "hole localised at the defect"}], "formation_energy_with_fermi_level_at_valence_band_top_eV": {"0": 3.27, "-1": 4.78}, "formation_energy_with_fermi_level_in_mid_gap_eV": 2.52, "growth_for_these_energies": {"chemical_potentials_from_elements_at_0_K_eV": {"Ca": -2.43, "In": 0.0}, "in_equilibrium_with": ["the phases into which the crystal would decompose, in its place", "elemental In", "solid InN from the Materials Project", "solid CaIn₂N₂ from our own calculations"]}, "unpaired_electrons": {"0": 1, "-1": 0}, "capture_of_a_carrier": {"charge_before": 0, "captures": "electron", "zero_phonon_line_eV": 3.01, "relaxation_energy_eV": 0.7, "mean_phonon_energy_meV": 71, "huang_rhys_factor": 9.8, "classical_barrier_to_nonradiative_capture_eV": 1.93, "emission_peak_if_radiative_eV": 2.32, "emission_width_at_300_K_eV": 0.56}}, "bader_charges": {"method": "Bader's partition of r²SCAN's density in our DFT code, on VASP's structures and spins, in units of e. They are usually much smaller than formal charges.", "by_the_cell's_charge": {"−1": {"guest": 1.4, "atom_that_it_replaces": 1.54, "nearest_neighbours": [{"element": "N", "count": 4, "mean_charge": -2.4, "in_the_perfect_crystal": -2.27}]}}}, "second_code": {"method": "Our DFT code repeated the stable states in r²SCAN as single points on VASP's structures and spins, with its own PAW files and its own energies of the elements. It then searched each for a lower electronic state, with the spin free and the atoms held. The structures, the band edges, any change in a larger supercell and any hydrogen-like estimate are taken from the first calculation, so those aren't checked. For a localised carrier only the closed shell at its structure was repeated, since its energy is taken from that.", "levels_above_valence_band": {"(0/−1)": {"VASP_eV": 1.52, "dft_eV": 1.5, "difference_as_percent_of_the_gap": -0.3}}, "formation_energy_from_the_elements_in_mid_gap": {"VASP_eV": 0.14, "dft_eV": 0.09, "difference_as_percent": -36.9}, "search_by_charge": {"−1": "It found no state more than 0.05 eV lower."}}}, "HSE06": {"method": {"name": "HSE06 supercell at one k-point, with the atoms relaxed from where r²SCAN left them after a search in PBEsol, and corrected for its size, with r²SCAN's changes of energy in a larger supercell of 128 atoms", "program": "Our DFT code, after the semilocal runs in VASP 6.6.1, with our own scripts for the search, the relaxations and the size correction", "known_error": "As it's run here, 22 levels of single acceptors were 0.12 eV from measured ones on average, or 29% of their mean depth. It gave no value for 2 more, which may be the harder ones. The tests of the method as it's run here weren't blind: the calculation, and our rules for which values count, were refined after results on those cases had been seen, though nothing was fitted to them. It usually binds a localised hole less deeply than the study in r²SCAN does."}, "values": {"host_band_gap_eV": 4.54, "stable_charges": [1, 0, -1], "further_charges_may_be_stable": true, "transition_levels": [{"charges": "+1/0", "above_valence_band_eV": 0.46, "below_conduction_band_eV": 4.08}, {"charges": "0/-1", "above_valence_band_eV": 1.15, "below_conduction_band_eV": 3.39}], "capture_of_a_carrier": {"charge_before": 0, "captures": "electron", "zero_phonon_line_eV": 3.39, "relaxation_energy_eV": 0.82, "mean_phonon_energy_meV": 71, "huang_rhys_factor": 11.5, "classical_barrier_to_nonradiative_capture_eV": 2.01, "emission_peak_if_radiative_eV": 2.57, "emission_width_at_300_K_eV": 0.61}}}, "DD-RSH-CAM": {"method": {"name": "DD-RSH-CAM supercell at one k-point, with the atoms relaxed from where r²SCAN left them after a search in PBEsol, and corrected for its size, with r²SCAN's changes of energy in a larger supercell of 128 atoms", "program": "Our DFT code, after the semilocal runs in VASP 6.6.1, with our own scripts for the search, the relaxations and the size correction", "known_error": "As it's run here, 20 levels of single acceptors were 0.53 eV from measured ones on average, or 122% of their mean depth, and mostly too deep. We count that as a miss. It gave no value for 4 more, which may be the harder ones. The tests of the method as it's run here weren't blind: the calculation, and our rules for which values count, were refined after results on those cases had been seen, though nothing was fitted to them. Localised holes have come out over 1 eV too deep, which for Li in MgO is over 150% of the measured depth."}, "values": {"host_band_gap_eV": 5.22, "stable_charges": [2, 1, 0, -1], "further_charges_may_be_stable": true, "transition_levels": [{"charges": "+2/+1", "above_valence_band_eV": 0.45, "below_conduction_band_eV": 4.76}, {"charges": "+1/0", "above_valence_band_eV": 1.07, "below_conduction_band_eV": 4.15}, {"charges": "0/-1", "above_valence_band_eV": 1.77, "below_conduction_band_eV": 3.44}], "capture_of_a_carrier": {"charge_before": 0, "captures": "electron", "zero_phonon_line_eV": 3.44, "relaxation_energy_eV": 0.84, "mean_phonon_energy_meV": 71, "huang_rhys_factor": 11.8, "classical_barrier_to_nonradiative_capture_eV": 2.03, "emission_peak_if_radiative_eV": 2.61, "emission_width_at_300_K_eV": 0.61}}}}, "agreement": "The functionals r²SCAN, HSE06 and DD-RSH-CAM agree that this defect can turn negative (an acceptor level), but not on whether it can also turn positive (a donor level): in r²SCAN it is stable at a charge of 0 and −1; in HSE06 at +1, 0 and −1; in DD-RSH-CAM at +2, +1, 0 and −1. A level counts here however deep it is, and needn't dope the crystal. In r²SCAN and HSE06 a state at a disputed charge isn't counted, so that difference may not be real. Further charges may be stable in each. Of the levels that can be compared, (+1/0) differs most: HSE06 and DD-RSH-CAM put it 10% and 20% of the way up their gaps, and differ by 10% of the gap. These results aren't independent: the hybrids start from r²SCAN's structures and spins, or from each other's, and try no other charge, and r²SCAN takes HSE06's band edges.", "formation_energy_from_the_elements_in_mid_gap": {"about": "The guest comes from its element at 0 K, and any atom that it replaces returns to its own, so no compound limits their chemical potentials. The Fermi level is in the middle of HSE06's gap, and each method has its own lowest charge there. The elements have r²SCAN's structures and magnetic orders in each method, but for weak moments and moves worth under 0.05 eV, and any change that r²SCAN found in a larger supercell is added in each. Unless it's noted otherwise, the r²SCAN and rev-vdW-DF2 values are VASP's, shifted by our DFT code's difference from it on single points in r²SCAN. The HSE06 value comes from the same code and supercells as its levels, with no dispersion forces. The rev-vdW-DF2 value comes from single points in VASP on r²SCAN's structures and spins, at each charge within 0.5 eV of the lowest in r²SCAN. HSE06's and rev-vdW-DF2's formation energies haven't been checked against measurements.", "r²SCAN": {"program": "VASP, shifted towards our DFT code", "charge": -1, "energy_eV": 0.09}, "HSE06": {"program": "our DFT code", "charge": -1, "energy_eV": 0.08, "by_charge_with_fermi_level_at_valence_band_top_eV": {"+1": 0.74, "0": 1.21, "−1": 2.35}}, "rev-vdW-DF2": {"program": "VASP, shifted towards our DFT code", "charge": -1, "energy_eV": -0.27}, "agreement": {"on_the_sign": "too near zero to tell", "spread_eV": 0.36, "spread_as_percent_of_the_mean_size": 245}}, "explaining_quantities": {"about": "These are for the first supercell, and the charges that came out stable, except those whose energy is only an estimate. Each functional relaxes from the last one's structure, and stops once it's predicted to gain under 8 meV more (16 in r²SCAN, after its first step), so distances may be a few hundredths of an Å off its own minimum, or still the last one's. One k-point can split bonds that should be equal, by as much as 6% for a soft centre in a narrow gap, and so a splitting of that size doesn't show a real distortion. A guest's move off its site may be false too. Orbitals are Kohn–Sham ones at the supercell's one k-point, which misses the band edges, and count from that functional's own valence-band top with no correction for the cell's charge, so they aren't transition levels. The nearest atoms needn't all be bonded.", "host_band_edges_on_r²SCAN's_structure_with_the_mean_potentials_aligned": {"r²SCAN": {"valence_band_top_eV": 0.0, "conduction_band_bottom_eV": 3.81}, "HSE06": {"valence_band_top_eV": -0.63, "conduction_band_bottom_eV": 3.9}}, "host_static_permittivity_in_r²SCAN_principal_values": [8.3, 8.3, 9.5], "r²SCAN": {"moments_and_shares": "within VASP's atomic spheres", "nearest_atoms_of_the_replaced_atom_Å": {"N": [2.08, 2.08, 2.09, 2.11]}, "by_charge": {"0": {"nearest_atoms_Å": {"N": [2.17, 2.17, 2.2, 2.23]}, "guest_off_its_site_Å": 0.12, "largest_move_of_a_host_atom_Å": 0.24, "percent_of_the_trapped_carrier_on_the_guest": 10}, "-1": {"nearest_atoms_Å": {"N": [2.17, 2.17, 2.19, 2.23]}, "guest_off_its_site_Å": 0.03, "largest_move_of_a_host_atom_Å": 0.12, "the_cell's_moment_μB": 0, "highest_filled_orbital": {"eV": 0.41, "percent_on_the_guest": 10}, "lowest_empty_orbital": {"eV": 4.88, "percent_on_the_guest": 0}}}}, "HSE06": {"moments_and_shares": "Hirshfeld's and Voronoi's, in our DFT code", "nearest_atoms_of_the_replaced_atom_Å": {"N": [2.08, 2.08, 2.08, 2.11]}, "by_charge": {"+1": {"nearest_atoms_Å": {"N": [2.15, 2.21, 2.21, 2.22]}, "guest_off_its_site_Å": 0.15, "largest_move_of_a_host_atom_Å": 0.22, "the_cell's_moment_μB": 2, "moment_on_the_guest_μB": 0.14, "highest_filled_orbital": {"eV": 0.01, "percent_on_the_guest": 5}, "lowest_empty_orbital": {"eV": 1.44, "percent_on_the_guest": 8}}, "0": {"nearest_atoms_Å": {"N": [2.16, 2.16, 2.21, 2.22]}, "guest_off_its_site_Å": 0.13, "largest_move_of_a_host_atom_Å": 0.25, "the_cell's_moment_μB": 1, "moment_on_the_guest_μB": 0.07, "highest_filled_orbital": {"eV": 0.23, "percent_on_the_guest": 6}, "lowest_empty_orbital": {"eV": 1.74, "percent_on_the_guest": 7}}, "-1": {"no_atom_moved_in_this_functional": true, "nearest_atoms_Å": {"N": [2.17, 2.17, 2.18, 2.22]}, "guest_off_its_site_Å": 0.03, "largest_move_of_a_host_atom_Å": 0.12, "the_cell's_moment_μB": 0, "highest_filled_orbital": {"eV": 0.31, "percent_on_the_guest": 6}, "lowest_empty_orbital": {"eV": 5.65, "percent_on_the_guest": 1}}}}, "DD-RSH-CAM": {"moments_and_shares": "Hirshfeld's and Voronoi's, in our DFT code", "nearest_atoms_of_the_replaced_atom_Å": {"N": [2.08, 2.08, 2.08, 2.11]}, "by_charge": {"+2": {"nearest_atoms_Å": {"N": [2.13, 2.2, 2.2, 2.28]}, "guest_off_its_site_Å": 0.11, "largest_move_of_a_host_atom_Å": 0.19, "the_cell's_moment_μB": 3, "moment_on_the_guest_μB": 0.21, "highest_filled_orbital": {"eV": -0.15, "percent_on_the_guest": 2}, "lowest_empty_orbital": {"eV": 2.23, "percent_on_the_guest": 9}}, "+1": {"nearest_atoms_Å": {"N": [2.16, 2.2, 2.21, 2.23]}, "guest_off_its_site_Å": 0.15, "largest_move_of_a_host_atom_Å": 0.21, "the_cell's_moment_μB": 2, "moment_on_the_guest_μB": 0.15, "highest_filled_orbital": {"eV": 0.03, "percent_on_the_guest": 5}, "lowest_empty_orbital": {"eV": 2.58, "percent_on_the_guest": 9}}, "0": {"nearest_atoms_Å": {"N": [2.16, 2.16, 2.21, 2.23]}, "guest_off_its_site_Å": 0.12, "largest_move_of_a_host_atom_Å": 0.24, "the_cell's_moment_μB": 1, "moment_on_the_guest_μB": 0.07, "highest_filled_orbital": {"eV": 0.18, "percent_on_the_guest": 6}, "lowest_empty_orbital": {"eV": 2.93, "percent_on_the_guest": 8}}, "-1": {"nearest_atoms_Å": {"N": [2.17, 2.17, 2.18, 2.23]}, "guest_off_its_site_Å": 0.02, "largest_move_of_a_host_atom_Å": 0.11, "the_cell's_moment_μB": 0, "highest_filled_orbital": {"eV": 0.31, "percent_on_the_guest": 6}, "lowest_empty_orbital": {"eV": 6.42, "percent_on_the_guest": 1}}}}}, "structure": {"host": {"relaxed_in": "r²SCAN", "relaxed_by": "our DFT code", "cell": {"a": 10.17, "b": 6.315, "c": 7.464, "beta": 132.77}, "sites": [["In", "2a", 0, 0, 0], ["Al", "2a", 0.0872, 0, 0.6678], ["Al", "2a", 0.5008, 0, 0.0076], ["Al", "2a", 0.5767, 0, 0.6676], ["Al", "4b", 0.2497, 0.2528, 0.5039], ["Al", "4b", 0.3373, 0.2498, 0.1753], ["N", "2a", 0.2086, 0, 0.0022], ["N", "2a", 0.277, 0, 0.6695], ["N", "2a", 0.6919, 0, 0.0059], ["N", "2a", 0.7506, 0, 0.6437], ["N", "4b", 0.0273, 0.2674, 0.1858], ["N", "4b", 0.439, 0.2528, 0.5054]], "starting_structure": "an ordered model of a disordered alloy, made by putting other elements into a structure from the Materials Project or the Crystallography Open Database and relaxing it with the learned potential PET-OMat"}, "defect_in_r²SCAN": {"supercell_vectors_Å": [[-5.07, 6.315, 5.478], [5.07, 6.315, -5.478], [-5.1, 6.315, -5.481]], "the_16_nearest_atoms_from_the_guest_by_charge_Å": {"0": [["N", -0.61, -1.73, 1.15], ["N", -0.61, 1.73, 1.15], ["N", -0.75, 0.0, -2.07], ["N", 2.23, 0.0, 0.12], ["N", -3.07, 0.0, 0.13], ["Al", 0.06, -1.63, -2.65], ["Al", 0.06, 1.63, -2.65], ["Al", -2.46, -1.59, 1.08], ["Al", -2.46, 1.59, 1.08], ["Al", 2.66, 0.0, -1.69], ["Al", 0.03, -3.15, 0.18], ["Al", 0.03, 3.15, 0.18], ["Al", -2.67, 0.0, -1.74], ["Al", 2.59, 1.56, 1.07], ["Al", 2.59, -1.56, 1.07], ["Al", 0.04, 1.6, 2.86]], "-1": [["N", -0.67, 1.76, 1.08], ["N", -0.67, -1.76, 1.08], ["N", -0.76, 0.0, -2.05], ["N", 2.23, 0.0, 0.02], ["Al", -0.02, -1.54, -2.72], ["Al", -0.02, 1.54, -2.72], ["Al", -2.51, -1.59, 0.99], ["Al", -2.51, 1.59, 0.99], ["N", -3.14, 0.0, 0.05], ["Al", -0.02, -3.15, 0.08], ["Al", -0.02, 3.15, 0.08], ["Al", 2.61, 0.0, -1.79], ["Al", 2.57, 1.56, 0.97], ["Al", 2.57, -1.56, 0.97], ["Al", -2.59, 0.0, -1.83], ["Al", 0.0, 1.61, 2.77]]}}}, "notes": {"on all the methods": ["Charges from +3 to −1 were calculated, in a supercell of 64 atoms whose images lie 9.8 Å apart. There, at one mean-value k-point, away from Γ, VASP relaxed 44 defect structures with PBEsol, and then, with r²SCAN, the best at each charge that the defect held. A relaxation stops, often at its first step in the second functional, once it is predicted to gain under 4 meV more in the first or 8 meV in the second (16 after its first step), and that gain is counted. One that runs out of steps may have up to 50 meV left. The size correction (after Kumagai and Oba) uses a static permittivity of 8.3 to 9.5 by axis. Of the structures in PBEsol, 12 began from random distortions, at charges of +1, 0 and −1. Where PBEsol left other forms near the best there, the lowest few were relaxed in r²SCAN too. Last, one in PBEsol began from the best structure of a nearby charge. That stage found no clearly lower state that is counted.", "Only the nearest neighbours are listed, so longer bonds may be left out.", "Every value leaves out spin–orbit coupling, which in r²SCAN hardly changes the host's gap.", "The host was relaxed with its symmetry kept. On a coarser k-mesh that both codes took, VASP's gap with the supercell's PAW files differs from our DFT code's in HSE06 by −0.011 eV (−0.2%), and in DD-RSH-CAM by −0.041 eV (−0.8%). The conduction-band bottom is set by our DFT code's gap, so depths below it from VASP's cells would change by as much against VASP's own.", "DD-RSH-CAM's share of exact exchange comes from the electronic permittivity in r²SCAN, and wasn't made self-consistent. Fitted to the screening in the random-phase approximation on r²SCAN's bands, its inverse range is 1.43 Å⁻¹.", "The search can still miss a lower structure. In 91 settled defects of a random sample, twelve further random starting structures at each charge that they held lowered the least energy at some Fermi level by over 0.1 eV in 11, in r²SCAN's first supercell. The median of those falls was 0.4 eV (17% of the gap), and the largest 1.9 eV. Counting unstable charges too, 27 of 424 states fell by over 0.1 eV. This record's values include no such further random structures.", "To scale any error here, 0.1 eV is 2.2% of this crystal's gap in HSE06. The tests and other runs of ours that the methods' notes cite mostly used earlier builds of the programs."], "on r²SCAN": ["Aligned by the mean electrostatic potential, HSE06's valence-band top lies 0.63 eV below r²SCAN's, and its conduction-band bottom 0.09 eV above r²SCAN's, whose gap is 3.81 eV with the supercell's settings. Unless it is said below, a deep level stays put while those edges move, so its depth changes by that edge's shift.", "With r²SCAN, VASP also relaxed the states that are stable or nearly so in a larger supercell, of 128 atoms whose images lie 12.0 Å apart, and corrected them likewise. That changed their energies by +0.05 eV at 0, 0.00 eV at 0 with the hole trapped and +0.03 eV at −1. The results include those changes, while the structures and the relaxation that follows a capture are the first cell's. Any other charge takes the change of the nearest one that was repeated without a trapped carrier. Counting from the valence-band top, the first cell alone gave (0/−1) at 1.49 eV.", "At the level (0/−1) the hole is localised on a single N (one with 3 Al and 1 Ca neighbours). Its energy is taken from the orbital that it empties, in the distorted cell with that orbital filled, since r²SCAN would spread it out, and moves with the valence-band top from r²SCAN to HSE06. It isn't known whether the defect can turn positive, since no starting structure put a second hole into the first one's distortion.", "At a charge of −1, it has 4 N at 2.17 to 2.23 Å, where In had 4 N at 2.08 to 2.11 Å. At a charge of 0 the defect has the localised hole. 63% of its orbital is on one N, with 10% on one Ca nearby. The N's 3 bonds to Al, of 1.84 Å, lengthen by 0.08 Å, and its bond to Ca, of 2.19 Å, lengthens by 0.02 Å.", "By these energies the crystal can't form from N₂ at 1000 K and 1 bar (−1.03 eV for N), so, of the growths that its competing phases allow, the one that needs the least of that gas is taken, whether or not it is the best. These energies put the crystal 45 meV per atom above its competing phases of other formulas, so it is taken as level with them, which narrows the chemical potentials' range or fixes them.", "At a charge of 0 the defect can capture an electron from the conduction-band bottom, which frees 3.01 eV. The atoms then move, by 1.3 amu^½ Å in mass-weighted distance, and give 0.70 eV to phonons, so the emission peaks at 2.32 eV. Of that relaxation, 0.21 eV is the correction for the cell's size, mostly for the ions' polarisation beyond it. The motion and its forces are only those within the cell. By the forces that set off that motion, the phonons' mean energy is 71 meV, and so the Huang–Rhys factor is 9.8. That makes the band 0.52 eV wide at half its height in the cold, and 0.56 eV at 300 K. The two states' parabolas cross 1.9 eV up, which is the classical barrier to capture without light. Any error in HSE06's gap passes into these energies. Stiff modes rule the phonons' mean energy, so the Huang–Rhys factor is a lower bound. In our tests of an earlier version of this method in GaN, emission peaks were 0.15 to 0.9 eV too low, or 4 to 26% of its gap.", "These further numbers aren't settled. A state at a charge of +1 isn't counted, since this method can't put a further, loosely held hole on the same footing as the trapped first one. If it is counted, then by r²SCAN's own states, at +3, +2, +1, 0 and −1, without the trapped one, (+1/0) lies 0.15 eV above the valence-band top. A carrier in a wide orbital is counted from its band edge there, and moves with it from r²SCAN to HSE06. The energy of so spread a hole depends on the cell. At its one k-point, the perfect crystal's highest filled level lies 0.08 eV below the valence-band top.", "HSE06 often makes so wide a gap too narrow, by a few tenths of an eV or, in the widest, by over 2 eV, so levels may lie further from one edge or both than is given, and one just inside the true gap may be missed. The edges' error also passes into the formation energies of charged states, and of those with a shallow or localised carrier.", "The chemical potentials rest on energies at 0 K in r²SCAN, by our DFT code, of the elements, the host and any competing phases, each relaxed within its symmetry and searched for lower magnetic states in small cells. Those phases were picked from lists of known and predicted crystals by earlier calculations and learned potentials' estimates, so one may have been missed. Unmeasured cells that seem to be only the host with a little of the guest weren't counted.", "The potentials depend on a compound of which our lists have no measured structure. If it isn't really so stable, the defect would usually cost less."], "on HSE06": ["Our DFT code then relaxed the perfect cell and six of the defect's structures in HSE06, on the same lattice. The perfect cell's atoms moved by up to 0.01 Å, which gained 0.01 eV, and the defect's structures were given the same moves beforehand. The valence-band top and the gap of 4.54 eV are HSE06's by our DFT code for the crystal's own cell, whose atoms were relaxed likewise, but on a k-mesh and with its symmetry kept. That widened the gap by 0.01 eV.", "At each structure's end our DFT code searched for a lower electronic state, with the net spin free. The atoms were held in that search, so it can miss a state that is lower only once they have moved. For the states that count it found none more than 0.03 eV lower.", "With r²SCAN, VASP also relaxed the states that are stable or nearly so in a larger supercell, of 128 atoms whose images lie 12.0 Å apart, and corrected them likewise. That changed their energies by 0.00 eV at 0 and +0.03 eV at −1. HSE06 wasn't run in that cell, and its energies at those charges are given the same changes. Any other charge takes the change of the nearest one that was repeated without a trapped carrier. Where its own hole is spread and not trapped, that state takes the change of the one without it.", "As the Fermi level rises through the gap, the defect's charge goes from +1 to 0, then −1. (+1/0) lies 0.46 eV above the valence-band top and 4.08 eV below the conduction-band bottom. (0/−1) lies 1.15 eV above the valence-band top and 3.39 eV below the conduction-band bottom.", "Counting from the valence-band top, the study from r²SCAN's energies, in HSE06's gap of 4.53 eV on r²SCAN's structure, has (0/−1) at 1.52 eV. That study's energy at a charge of 0 isn't plain r²SCAN's, whose self-interaction tends to spread a carrier. The trapped hole's energy is taken from its orbital, as calculated in the same structure without that carrier.", "At a charge of −1, it has 4 N at 2.17 to 2.22 Å, where In had 4 N at 2.07 to 2.10 Å. At a charge of 0, with one unpaired electron and 65% of the atoms' spin on one N, it has 4 N at 2.16 to 2.22 Å, where In had 4 N at 2.07 to 2.10 Å. At a charge of +1, with two unpaired electrons and 64% of the atoms' spin on two N, it has 4 N at 2.15 to 2.22 Å, where In had 4 N at 2.07 to 2.10 Å.", "The defect's own relaxation in HSE06 gained 0.03 eV at +3, 0.17 eV at +1, 0.01 eV at 0 and 0.00 eV at −1. With self-interaction taken out, the study in r²SCAN traps a hole 1.52 eV from the valence-band top, at a charge of 0. Methods can differ by half an eV or more on such a carrier, even on one structure.", "At a charge of 0 the defect can capture an electron from the conduction-band bottom, which frees 3.39 eV. The atoms then move, by 1.4 amu^½ Å in mass-weighted distance, and give 0.82 eV to phonons, so the emission peaks at 2.57 eV. Of that relaxation, 0.21 eV is the correction for the cell's size, mostly for the ions' polarisation beyond it. The motion and its forces are only those within the cell. By the forces that set off that motion, the phonons' mean energy is 71 meV, and so the Huang–Rhys factor is 12. That makes the band 0.57 eV wide at half its height in the cold, and 0.61 eV at 300 K. The two states' parabolas cross 2.0 eV up, which is the classical barrier to capture without light. Any error in HSE06's gap passes into these energies. Stiff modes rule the phonons' mean energy, so the Huang–Rhys factor is a lower bound. This hybrid's light, as it's calculated here, wasn't checked against measurement.", "These further numbers aren't settled. A state at a charge of +2 isn't counted, since a carrier is held only weakly or loosely, and a distortion that wasn't calculated might trap it. If it is counted, then by HSE06's own states, at +3, +2, +1, 0 and −1, the uncounted state at a charge of +2 misses being stable by 0.22 eV.", "No starting structure put a second hole into the first one's distortion, so a state with two may lie lower than any here, which would deepen its level or add one.", "HSE06 often makes so wide a gap too narrow, by a few tenths of an eV or, in the widest, by over 2 eV, so levels may lie further from one edge or both than is given, and one just inside the true gap may be missed.", "The search can miss holes that are trapped on separate anions, and the hybrid was given a further start for them only where its notes say so, on one choice of atoms. So a state with several holes may lie lower than any here, by some tenths of an eV or more, which would move or add levels on the valence band's side."], "on DD-RSH-CAM": ["Our DFT code then relaxed the perfect cell and six of the defect's structures in DD-RSH-CAM, on the same lattice. The perfect cell's atoms moved by up to 0.01 Å, which gained 0.01 eV, and the defect's structures were given the same moves beforehand. The valence-band top and the gap of 5.22 eV are DD-RSH-CAM's by our DFT code for the crystal's own cell, whose atoms were relaxed likewise, but on a k-mesh and with its symmetry kept. That widened the gap by 0.01 eV. DD-RSH-CAM's share of exact exchange falls from 100% at short range to 22% at long range, which is the inverse of the crystal's electronic permittivity, and is half way between at 0.3 Å.", "At each structure's end our DFT code searched for a lower electronic state, with the net spin free. The atoms were held in that search, so it can miss a state that is lower only once they have moved. For the states that count it found none more than 0.03 eV lower.", "With r²SCAN, VASP also relaxed the states that are stable or nearly so in a larger supercell, of 128 atoms whose images lie 12.0 Å apart, and corrected them likewise. That changed their energies by 0.00 eV at 0 and +0.03 eV at −1. DD-RSH-CAM wasn't run in that cell, and its energies at those charges are given the same changes. Any other charge takes the change of the nearest one that was repeated without a trapped carrier. Where its own hole is spread and not trapped, that state takes the change of the one without it.", "As the Fermi level rises through the gap, the defect's charge goes from +2 to +1, then 0, then −1. (+2/+1) lies 0.45 eV above the valence-band top and 4.76 eV below the conduction-band bottom. (+1/0) lies 1.07 eV above the valence-band top and 4.15 eV below the conduction-band bottom. (0/−1) lies 1.77 eV above the valence-band top and 3.44 eV below the conduction-band bottom.", "Counting from the valence-band top, the study from r²SCAN's energies, in HSE06's gap of 4.5 eV, has (0/−1) at 1.52 eV. That puts (0/−1) 3.01 eV below HSE06's conduction-band bottom. That study's energy at a charge of 0 isn't plain r²SCAN's, whose self-interaction tends to spread a carrier. The trapped hole's energy is taken from its orbital, as calculated in the same structure without that carrier.", "At a charge of −1, it has 4 N at 2.17 to 2.23 Å, where In had 4 N at 2.07 to 2.11 Å. At a charge of 0, with one unpaired electron and 69% of the atoms' spin on one N, it has 4 N at 2.16 to 2.23 Å, where In had 4 N at 2.07 to 2.11 Å. At a charge of +1, with two unpaired electrons and 69% of the atoms' spin on two N, it has 4 N at 2.16 to 2.23 Å, where In had 4 N at 2.07 to 2.11 Å. At a charge of +2, with three unpaired electrons and 68% of the atoms' spin on three N, it has 4 N at 2.13 to 2.28 Å, where In had 4 N at 2.07 to 2.11 Å.", "The defect's own relaxation in DD-RSH-CAM gained 0.09 eV at +3, 0.33 eV at +2, 0.31 eV at +1, 0.01 eV at 0 and 0.00 eV at −1. With self-interaction taken out, the study in r²SCAN traps a hole 1.52 eV from the valence-band top, at a charge of 0. Methods can differ by half an eV or more on such a carrier, even on one structure.", "At a charge of 0 the defect can capture an electron from the conduction-band bottom, which frees 3.44 eV. The atoms then move, by 1.5 amu^½ Å in mass-weighted distance, and give 0.84 eV to phonons, so the emission peaks at 2.61 eV. Of that relaxation, 0.20 eV is the correction for the cell's size, mostly for the ions' polarisation beyond it. The motion and its forces are only those within the cell. By the forces that set off that motion, the phonons' mean energy is 71 meV, and so the Huang–Rhys factor is 12. That makes the band 0.57 eV wide at half its height in the cold, and 0.61 eV at 300 K. The two states' parabolas cross 2.0 eV up, which is the classical barrier to capture without light. Any error in DD-RSH-CAM's gap passes into these energies. Stiff modes rule the phonons' mean energy, so the Huang–Rhys factor is a lower bound. This hybrid's light, as it's calculated here, wasn't checked against measurement.", "No starting structure put a second hole into the first one's distortion, so a state with two may lie lower than any here, which would deepen its level or add one.", "The search can miss holes that are trapped on separate anions, and the hybrid was given a further start for them only where its notes say so, on one choice of atoms. So a state with several holes may lie lower than any here, by some tenths of an eV or more, which would move or add levels on the valence band's side."]}, "run_times": ["HSE06 single point, with a search for lower states, in our DFT code, 2 runs (64 atoms): 87 to 89 s each on 8 vCPUs (AMD EPYC, Intel Xeon).", "HSE06 relaxation, with a search for lower states, in our DFT code, 7 runs (64 atoms): 68 to 737 s each on 8 vCPUs (AMD EPYC).", "HSE06 band edges of the host in our DFT code (16 atoms): 20 s on 16 vCPUs (AMD EPYC).", "HSE06 relaxation of the host's own cell in our DFT code (16 atoms): 82 s on 8 vCPUs (Intel Xeon).", "HSE06 band edges of the host in our DFT code (16 atoms): 69 s on 8 vCPUs (Intel Xeon).", "DD-RSH-CAM single point, with a search for lower states, in our DFT code, 2 runs (64 atoms): 71 to 201 s each on 8 vCPUs (AMD EPYC).", "DD-RSH-CAM relaxation, with a search for lower states, in our DFT code, 7 runs (64 atoms): 85 to 1,062 s each on 8 vCPUs (AMD EPYC, Intel Xeon).", "DD-RSH-CAM band edges of the host in our DFT code (16 atoms): 29 s on 16 vCPUs (AMD EPYC).", "DD-RSH-CAM relaxation of the host's own cell in our DFT code (16 atoms): 123 s on 8 vCPUs (Intel Xeon).", "DD-RSH-CAM band edges of the host in our DFT code (16 atoms): 55 s on 8 vCPUs (Intel Xeon).", "HSE06 single point of a reference in our DFT code, 2 runs (1 atoms): 14 to 24 s each on 8 vCPUs (AMD EPYC).", "r²SCAN single point, with a search for lower states, in our DFT code, 3 runs (64 atoms): 17 to 36 s each on 8 vCPUs (AMD EPYC).", "r²SCAN single point of a reference in our DFT code, 2 runs (1 atoms): 3 to 5 s each on 8 vCPUs (AMD EPYC)."]}